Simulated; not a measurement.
{"fragment": "SiClI2", "formula": "SiClI2", "face": "Mo₃Si(110)", "about": "Part of a network of reactions for the thermal atomic layer deposition of Mo3Si on itself. The slab was cut from the crystal at rev-vdW-DF2's lattice (a = 4.891 Å), and is 6.7 Å thick, with its lowest 44% of atoms held and Si outermost. In rev-vdW-DF2 it had the lowest surface energy of 15 endings of 5 low-index faces that aren't polar, each in its smallest cell, at chemical potentials midway between those of the film's equilibria with its two neighbouring solids. In rev-vdW-DF2's tests of this slab with Cl, CO and an adatom, a finer k-mesh than the energies' moved an energy of adsorption by up to 0.008 eV (0.5%), a wider cell (where the site was the same) by 0.005 eV (0.3%), and more held layers by 0.05 eV (3.1%), where the percentages are of those energies' mean size.", "method": "Plane-wave PAW DFT. rev-vdW-DF2 made the structures and vibrations, from starts that learned potentials proposed, and r²SCAN+rVV10, optB88-vdW and RPBE are single points on those structures. optB88-vdW is close kin to rev-vdW-DF2, so their agreement shows little, and RPBE has no dispersion, so it binds large fragments too weakly. A star marks what is adsorbed. Each fragment is alone in its cell on a clean face, where a film that grows is crowded and rough. Energies are electronic, with no zero-point energy unless they say so. The slab is Mo48Si24, with its lowest 32 atoms held, in a cell of 1.35 nm² by 22.5 Å, with a dipole correction. Its k-mesh is 2×2 shifted for structures and 3×3 shifted for energies, which are extrapolated from a Gaussian smearing of 0.2 eV. Each energy had a search for lower electronic states. rev-vdW-DF2's also tested for a magnet, and the other methods have spin only where it found one. Free molecules and solids were relaxed in rev-vdW-DF2 too, in cells and meshes of their own, and each method has one cutoff for them and the slab. Atoms count as bonded within 1.22 times the sum of their covalent radii plus 0.1 Å, and hollows of different stacking aren't told apart. Wavenumbers are with the slab held still, so by the reduced mass the stretch of a bond to one of its atoms is too low, by up to about half where that atom is much the lighter.", "search": "The learned potential PET-MAD relaxed 112 starts, which were made by docking it at random sites. It then tried 64 changes to the lowest. Another learned potential relaxed 144 more starts. DFT relaxed 3 of the proposed structures.", "known_errors": ["Against 9 binding energies of H, O and small molecules on Ru, Rh and Ir, derived from measurements, the mean absolute error was 0.33 eV (29% of the mean size) in rev-vdW-DF2, 0.49 (43%) in r²SCAN+rVV10, 0.33 (29%) in optB88-vdW and 0.29 (25%) in RPBE. In rev-vdW-DF2, all of them were too strong. RPBE's error is mostly that of NH₃ and two alkanes, which it binds too weakly or not at all. In rev-vdW-DF2, 7 differences between them of over 0.2 eV (0.61 on average) were 25% off, and 100% had the right sign. So rev-vdW-DF2 missed our pass mark (0.2 eV and 25%, with differences under 50% off and 85% right in sign). Trends between faces are barely tested. No measured case had a halogen, a precursor or a large ligand, or was on Mo or a compound.", "A random 75 early fragments were searched again, about three times as hard and from another seed. In rev-vdW-DF2 that found a state over 0.1 eV lower (3% of a mean formation energy) in 6 of them, by at most 0.8 eV. The larger ones among them had had about 50 to 65 starts on PET-MAD, where later ones have 112."], "first_starts_that_became_something_else_on_PET-MAD": {"SiClI* + I*": 34, "SiCl* + 2 I*": 18, "SiI2* + Cl*": 3, "SiI* + Cl* + I*": 1}, "formation_energy_eV": {"reaction": "HCl(g) + SiH4(g) + 2 HI(g) → SiClI2* + 3.5 H2(g)", "rev-vdW-DF2": -4.32, "r²SCAN+rVV10": -4.3, "optB88-vdW": -4.36, "RPBE": -2.91, "range": "1.45 eV, 37% of their mean size (0.06 eV without RPBE)", "signs": "agree"}, "in_rev-vdW-DF2": {"bonded": "Si to 1 Mo; I to 1 Mo (×2)", "bonds_to_the_slab_Å": {"Si2–Mo(s)": [2.46], "I3–Mo(s)": [2.96], "I4–Mo(s)": [2.96]}, "own_bonds_Å": {"Cl1–Si2": 2.09, "Si2–I3": 2.68, "Si2–I4": 2.68}, "bader_charge_e": -0.34, "bader_charges_e": {"Cl1": -0.73, "Si2": 1.08, "I3": -0.35, "I4": -0.35}, "work_function_eV": {"clean": 4.7, "with_it": 4.84}, "d_band_centre_of_the_bonded_atoms_when_clean_eV": -0.28, "largest_move_of_a_slab_atom_Å": 0.13, "wavenumbers_cm-1": "37 42 43 64 84 90 96 102 155 222 282 495", "poses_and_their_eV_above_it_on_the_structures_mesh": [["Si to 1 Mo; I to 1 Mo (×2)", 0.0], ["Si to 1 Mo; I to 1 Mo", 0.3]], "structure_Å": "Cl1 0.00 0.00 3.56; Si2 -0.75 -1.06 1.92; I3 -3.37 -1.16 2.47; I4 0.03 -3.57 2.47; Mo(s) -0.46 -0.65 -0.49; Mo(s) -3.60 -0.87 -0.47; Mo(s) 0.38 -3.69 -0.47"}, "run_times": ["a search for a fragment's poses with the learned potential PET-MAD (76 atoms): 474 s on 16 vCPUs (AMD EPYC).", "relaxations with a learned potential, and not DFT (76 atoms): 10 s on one shared H100.", "rev-vdW-DF2 relaxation of a slab, 4 runs (72 to 76 atoms): 31 to 123 s each on 16 vCPUs (AMD EPYC).", "rev-vdW-DF2 single point on a slab, with a search for lower electronic states, 3 runs (72 to 76 atoms): 19 to 407 s each on 16 vCPUs (AMD EPYC).", "r²SCAN+rVV10 single point on a slab, with a search for lower electronic states, 2 runs (72 to 76 atoms): 95 to 204 s each on 16 vCPUs (AMD EPYC).", "optB88-vdW single point on a slab, with a search for lower electronic states, 2 runs (72 to 76 atoms): 30 to 66 s each on 16 vCPUs (AMD EPYC).", "RPBE single point on a slab, with a search for lower electronic states, 2 runs (72 to 76 atoms): 39 to 68 s each on 16 vCPUs (AMD EPYC).", "rev-vdW-DF2 force constants of an adsorbate by finite differences in the DFT code (76 atoms): 429 s on 16 vCPUs (AMD EPYC)."]}